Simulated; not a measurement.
{"formula": "SrPt2SnBi", "space_group": "P2_1/m", "property": "relaxed structure and formation energy", "method": {"name": "r²SCAN+rVV10", "program": "dft"}, "notes": ["A learned potential took the relaxation's first steps, and DFT finished it. No distortion of lower symmetry was looked for, except any that an order of spins or orbitals brings, so the crystal may be unstable against one.", "The hull is built from a list of measured and predicted phases of these elements, in the same method. Most of those were relaxed by a learned potential and then loosely by DFT, which in a few left the potential's cell as it was.", "In our tests the cohesive energies of 22 transition metals missed by 0.4 eV per atom on average, and a compound carries its elements' errors in proportion.", "Without spin–orbit coupling, which lowers free atoms of Tl, Pb, Bi and Po, the cohesive energy is too high.", "The states at the Fermi level are averaged over about 0.1 eV.", "A label such as Pt1 counts that element's sites, in the structure's order.", "Our list of phases has no other structure of this formula, so none was compared."], "values": {"formation_energy_eV_per_atom": -0.75, "energy_above_hull_meV_per_atom": 18, "cohesive_energy_eV_per_atom": 4.79, "band_gap_eV": 0.0, "states_at_fermi_level_per_eV_per_atom": 0.45, "unenhanced_sommerfeld_coefficient_mJ_per_K2_per_mol_of_atoms": 1.07, "density_g_per_cm3": 11.12, "volume_Å3_per_atom": 24.06, "magnetic_order": "none", "formation_energy_with_spin_orbit_eV_per_atom": -0.695, "band_gap_with_spin_orbit_eV": 0.0, "states_at_fermi_level_with_spin_orbit_per_eV_per_atom": 0.45, "dimensions_of_bonding": 3, "is_polar": false, "nearest_neighbours_Å": {"Pt–Sn": 2.61, "Pt–Bi": 2.8, "Sr–Pt": 3.12}, "neighbours": {"Sr": "7 Pt at 3.12 to 3.71 Å, 4 Bi (2 at 3.53, 1 at 3.61 and 1 at 3.75 Å) and 3 Sn (2 at 3.59 and 1 at 3.63 Å) [2 more Sn at 3.80 Å]", "Pt1": "1 Sn at 2.61 Å, 4 Bi (2 at 2.80 and 2 at 2.86 Å) and 4 Sr (2 at 3.52 and 2 at 3.71 Å)", "Pt2": "4 Sn (2 at 2.69 and 2 at 2.70 Å), 2 Pt at 2.91 Å and 3 Sr (1 at 3.12 and 2 at 3.44 Å)", "Sn": "5 Pt (1 at 2.61, 2 at 2.69 and 2 at 2.70 Å), 3 Sr (2 at 3.59 and 1 at 3.63 Å) and 2 Sn at 3.63 Å [2 more Sr at 3.80 Å]", "Bi": "4 Pt (2 at 2.80 and 2 at 2.86 Å), 4 Bi (2 at 3.39 and 2 at 3.44 Å) and 4 Sr (2 at 3.53, 1 at 3.61 and 1 at 3.75 Å) [distorted cuboctahedron]"}, "lowest_mixture_of_other_formulas": [{"formula": "SrPtBi", "space_group": "Pnma", "share_of_atoms": 0.6, "formation_energy_eV_per_atom": -0.868, "structure_is_from": "Alexandria"}, {"formula": "PtSn", "space_group": "P6_3/mmc", "share_of_atoms": 0.4, "formation_energy_eV_per_atom": -0.615, "structure_is_from": "the Materials Project"}], "energy_above_that_mixture_meV_per_atom": 18}, "structure": {"cell": {"a": 4.945, "b": 4.697, "c": 10.383, "beta": 93.79}, "sites": [["Sr", "2e", 0.238, 0.25, 0.2412], ["Pt", "2e", 0.2735, 0.25, 0.6434], ["Pt", "2e", 0.8259, 0.25, 0.0008], ["Sn", "2e", 0.3115, 0.25, 0.8957], ["Bi", "2e", 0.7541, 0.25, 0.5044]], "relaxed_in": "r²SCAN+rVV10", "before_relaxation": {"source": "a calculated one from the Open Quantum Materials Database", "space_group": "P2_1/m", "cell": {"a": 4.987, "b": 4.761, "c": 10.568, "beta": 93.27}, "sites": [["Sr", "2e", 0.2408, 0.25, 0.2392], ["Pt", "2e", 0.2689, 0.25, 0.6449], ["Pt", "2e", 0.8234, 0.25, 0.0012], ["Sn", "2e", 0.3092, 0.25, 0.8949], ["Bi", "2e", 0.7533, 0.25, 0.5038]]}}, "notes_on_the_results": {"notes": ["The values with spin–orbit coupling rest on a further run, with no atom moved. All the others leave it out. In our tests on four compounds of Pb, formation energies lay 0.12 eV per atom below measured enthalpies on average without the coupling, and 0.03 below with it. The coupling's change in the states at the Fermi level is only rough, above all near a band's edge, since its tetrahedra aren't corrected for the bands' curvature.", "The formation energy is relative to fcc Sr (ferromagnetic in r²SCAN+rVV10, unlike the real metal; the moments lower that metal by about 8 meV per Sr atom), fcc Pt, grey Sn and rhombohedral Bi.", "The relaxed crystal is itself among the listed phases, one from OQMD.", "No lower state came from starting with parallel or opposed spins."], "on_the_method": {"known_error": "On compounds with a large volume per atom in our tests, it missed measured formation enthalpies by 0.06 eV per atom and volumes by 1.7% on average. Its competing phases and elements may have used any of our builds. Put on one zero, their energies agreed within 0.13 meV per atom in nine of ten, but about one magnetic run in fifty ended in another state."}}, "run_times": {"relaxation_and_ground_state": ["The learned potential PET-MAD, first guess at the structure, which DFT may not use (10 atoms): 13 s on 4 vCPUs (AMD EPYC).", "r²SCAN+rVV10 single point, 4 runs (10 atoms): from 15 s (144 k-points, light settings) to 20 s (40 k-points, spin-polarised) on 4 vCPUs (AMD EPYC), summing to 72 s.", "r²SCAN+rVV10 single point, 9 runs: from 6 s (10 atoms, 144 k-points, spin-polarised, light settings) to 21 s (20 atoms, 72 k-points, spin-polarised, light settings) on 16 vCPUs (AMD EPYC), summing to 2.1 min.", "r²SCAN+rVV10 relaxation, 2 runs (10 atoms): 16 s (168 k-points, 6 steps) and 23 s (384 k-points, 5 steps) on 16 vCPUs (AMD EPYC).", "r²SCAN+rVV10 single point with band energies (10 atoms, 196 k-points, bands at 288 k-points): 18 s on 16 vCPUs (AMD EPYC).", "r²SCAN+rVV10 single point with density of states (10 atoms, 72 k-points, 576-point k-mesh for the density of states): 17 s on 16 vCPUs (AMD EPYC).", "r²SCAN+rVV10+SOC single point with density of states (10 atoms, 72 k-points, 576-point k-mesh for the density of states): 26 s on 16 vCPUs (AMD EPYC).", "Together these used 66 vCPU-minutes."]}}